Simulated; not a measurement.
{"formula": "Y2RhGa6", "space_group": "P-3m1", "property": "orbital make-up of the electronic states", "method": {"name": "r²SCAN, with Löwdin's projections of the states", "program": "our DFT code", "known_error": "In our tests on 61 crystals, our DFT code and VASP agreed within 0.05 eV on a centre and 1 point on a share nine times in ten, but another choice of orbitals often changes a share by 10 to 60% of itself, and typically moves a centre by 0.1 eV, or by 0.3 for an early metal's d and 0.7 for a metal's p."}, "notes": ["Our DFT code projects the states on free atoms' orbitals, made orthogonal by Löwdin's method, and our own script averages over energy, so counts and shares are approximate.", "A shell's centre is the mean energy of the middle 80% of its filled states, over all its element's atoms, and its marks are the means around their 10% and 90% points. Its count includes its share of the bonds, so a formally empty shell has one too.", "Energies are from the Fermi level, and states are counted down to −12 eV, or −17 for Y 4d, Ga 4s and Ga 4p. A shell may have gaps between its marks, so its centre is a mean and needn't be a level. Weight in a distant band can pull a mark far out, and the centre too.", "Densities of states are of both spins, and are converged to about 5%, except beside narrow peaks and in dips. Those at the Fermi level are averaged over about 0.1 eV, so beside a steep edge they take in its tail.", "The rest of the states lies in shells that aren't named, such as most elements' outer s, or in no orbital, as between the atoms. Most metals' empty p shells aren't projected on, so their neighbours' counts and shares take in part of that weight.", "The d shell of Y is wide enough to take in part of the neighbours' states, so its weight in the filled states and at the Fermi level can be too high."], "values": {"filled_shells": {"Y 4d": {"electrons_per_atom": 2.1, "centre_eV": -2.54, "lower_mark_eV": -6.9, "upper_mark_eV": -0.3}, "Rh 4d": {"electrons_per_atom": 8.4, "centre_eV": -2.63, "lower_mark_eV": -4.4, "upper_mark_eV": -0.8}, "Ga 4s": {"electrons_per_atom": 1.0, "centre_eV": -6.58, "lower_mark_eV": -9.9, "upper_mark_eV": -2.6}, "Ga 4p": {"electrons_per_atom": 2.1, "centre_eV": -3.48, "lower_mark_eV": -8.2, "upper_mark_eV": -0.7}}, "states_at_the_fermi_level_per_eV_per_atom": 0.62, "mean_states_per_eV_per_atom_in_ranges_from_the_fermi_level": {"−1.5 to 0 eV": 0.49, "−0.3 to 0 eV": 0.64, "0 to 0.3 eV": 0.45, "0 to 1.5 eV": 0.36}, "shares_at_the_fermi_level_percent": {"Ga 4p": 40, "Y 4d": 31, "Rh 4d": 19, "Ga 4s": 7, "the rest": 3}, "states_at_the_fermi_level_per_eV_per_atom_of_its_element": {"Y 4d": 0.86, "Rh 4d": 1.07, "Ga 4s": 0.065, "Ga 4p": 0.37}}, "structure": {"cell": {"a": 5.765, "c": 5.7}, "sites": [["Y", "2d", "1/3", "2/3", 0.1476], ["Rh", "1a", 0, 0, 0], ["Ga", "6i", 0.1752, 0.8248, 0.6791]], "relaxed_in": "r²SCAN", "starting_structure": "a calculated one from the Alexandria database"}, "ground_state": {"method": "r²SCAN", "program": "our DFT code", "energy_above_hull_meV_per_atom": 102, "magnetic_order": "none"}, "notes_on_the_results": {"notes": ["Within 1.5 eV of the Fermi level the density of states, per eV and atom and averaged over about 0.1 eV, is highest (0.67) at −0.10 eV. Within 1.5 eV of the Fermi level it is lowest (0.21) at +0.75 eV."]}, "run_times": {"this_property": ["Our DFT code, r²SCAN single point with density of states (9 atoms, 294 k-points, 2,028-point k-mesh for the density of states): 17 s on 16 vCPUs (AMD EPYC)."]}}